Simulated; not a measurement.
{"formula": "Cu2ZnSnS4", "space_group": "I-42m", "property": "band gap under pressure", "method": {"name": "r²SCAN, from cells of slightly less and more volume with the shape and atoms relaxed, at 0 K", "program": "dft", "known_error": "In our tests of r²SCAN on nine mostly stiff crystals without moments, the gap's dE/d ln V was on average 1.0 eV from the measured one and its dE/dP 7 meV per GPa, though a soft crystal's error per GPa can be many times that."}, "notes": ["The remaining notes are on the crystal's structure and ground state.", "The ground state's two gaps alone don't show whether spin–orbit coupling has inverted the bands.", "r²SCAN puts Cu's and Ag's filled d levels too high, so such a compound's gap is typically 0.6 to 1.1 eV too narrow, and can close."], "caution": "Some of these results are doubtful; see the notes after them.", "values": {"gap_slope_with_pressure_meV_per_GPa": 38.5, "gap_slope_with_log_volume_eV": -2.98, "least_direct_gap_slope_with_log_volume_eV": -2.98, "hydrostatic_bulk_modulus_GPa": 77.4}, "measured": ["Measured on Cu2ZnSnS4 (ordered kesterite, I-4): bulk modulus 74 GPa (300 K, high-pressure powder XRD)."], "structure": {"cell": {"a": 5.404, "c": 10.857}, "sites": [["Cu", "4d", 0, 0.5, 0.25], ["Zn", "2a", 0, 0, 0], ["Sn", "2b", 0, 0, 0.5], ["S", "8i", 0.2425, 0.2425, 0.1328]], "relaxed_in": "r²SCAN", "starting_structure": "a calculated one from the Materials Project"}, "ground_state": {"method": "r²SCAN", "program": "dft", "energy_above_hull_meV_per_atom": 5, "band_gap_eV": 0.34, "band_gap_with_spin_orbit_eV": 0.32, "magnetic_order": "none"}, "notes_on_the_results": {"notes": ["With 1% less and more volume (steps of 0.01 in ln V), and the shape and atoms relaxed, the pressure changes by +0.79 and −0.76 GPa, which is a bulk modulus of 77.4 GPa. Each 1% of volume changes a by 0.33% and c by 0.34%.", "The r²SCAN gap changes by +30 meV when squeezed and by −30 meV when stretched, so dE/d ln V is −2.98 eV and dE/dP is 38.5 meV per GPa.", "The gap stays direct, so the least direct gap has nearly the same slope.", "Spin–orbit coupling may invert the bands, and these values, which leave it out, could then be far off."]}, "run_times": {"this_property": ["r²SCAN relaxation in a fixed cell, 5 runs (8 atoms, 245 k-points): from 10 s (1 step) to 46 s (3 steps) on 4 vCPUs, summing to 2.1 min.", "r²SCAN single point with band energies, 3 runs (8 atoms, 147 k-points, bands at 40 k-points): 7 to 8 s each on 4 vCPUs (AMD EPYC), summing to 22 s.", "Together these used 9.9 vCPU-minutes."]}}